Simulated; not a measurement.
{"formula": "MgNiGe", "space_group": "I4/mmm", "property": "orbital make-up of the electronic states", "method": {"name": "r²SCAN, with Löwdin's projections of the states", "program": "our DFT code", "known_error": "In our tests on 61 crystals, our DFT code and VASP agreed within 0.05 eV on a centre and 1 point on a share nine times in ten, but another choice of orbitals often changes a share by 10 to 60% of itself, and typically moves a centre by 0.1 eV, or by 0.3 for an early metal's d and 0.7 for a metal's p."}, "notes": ["Our DFT code projects the states on free atoms' orbitals, made orthogonal by Löwdin's method, and our own script averages over energy, so counts and shares are approximate.", "A shell's centre is the mean energy of the middle 80% of its filled states, over all its element's atoms, and its marks are the means around their 10% and 90% points. Its count includes its share of the bonds, so a formally empty shell has one too.", "Energies are from the Fermi level, and states are counted down to −12 eV, or −17 for Ge 4s and Ge 4p. A shell may have gaps between its marks, so its centre is a mean and needn't be a level. Weight in a distant band can pull a mark far out, and the centre too.", "Densities of states are of both spins, and are converged to about 5%, except beside narrow peaks and in dips. Those at the Fermi level are averaged over about 0.1 eV, so beside a steep edge they take in its tail.", "The rest of the states lies in shells that aren't named, such as most elements' outer s, or in no orbital, as between the atoms. Most metals' empty p shells aren't projected on, so their neighbours' counts and shares take in part of that weight."], "caution": "The crystal's structure or ground state is in some doubt; see the notes after the results.", "values": {"filled_shells": {"Ni 3d": {"electrons_per_atom": 9.0, "centre_eV": -2.14, "lower_mark_eV": -3.7, "upper_mark_eV": -1.0}, "Ge 4s": {"electrons_per_atom": 1.6, "centre_eV": -9.03, "lower_mark_eV": -11.2, "upper_mark_eV": -4.0}, "Ge 4p": {"electrons_per_atom": 3.7, "centre_eV": -3.33, "lower_mark_eV": -6.2, "upper_mark_eV": -0.7}}, "states_at_the_fermi_level_per_eV_per_atom": 0.55, "mean_states_per_eV_per_atom_in_ranges_from_the_fermi_level": {"−1.5 to 0 eV": 0.63, "−0.3 to 0 eV": 0.54, "0 to 0.3 eV": 0.43, "0 to 1.5 eV": 0.29}, "shares_at_the_fermi_level_percent": {"Ni 3d": 57, "Ge 4p": 33, "Ge 4s": 1, "the rest": 9}, "states_at_the_fermi_level_per_eV_per_atom_of_its_element": {"Ni 3d": 0.94, "Ge 4s": 0.017, "Ge 4p": 0.55}}, "structure": {"cell": {"a": 3.932, "c": 12.072}, "sites": [["Mg", "4e", 0, 0, 0.1532], ["Ni", "4c", 0, 0.5, 0], ["Ge", "4e", 0, 0, 0.382]], "relaxed_in": "r²SCAN", "starting_structure": "a calculated one from the Alexandria database"}, "ground_state": {"method": "r²SCAN", "program": "our DFT code", "energy_above_hull_meV_per_atom": 29, "magnetic_order": "ferromagnetic", "kind_of_order_is_decided_in_this_method": false}, "notes_on_the_results": {"notes": ["Within 1.5 eV of the Fermi level the density of states, per eV and atom and averaged over about 0.1 eV, is highest (1.54) at the lower end of that range. Within 1.5 eV of the Fermi level it is lowest (0.20) at the upper end of that range.", "The remaining notes are on the crystal's structure and ground state.", "The crystal lies 29 meV per atom above another structure of this formula, a measured one (COD 4335168) in space group Pnma.", "The magnetic order is undecided, since the lowest states are too close to rank with confidence. DFT often gives a metal weak moments that the real one lacks, so this one's may not be real."]}, "run_times": {"this_property": ["Our DFT code, r²SCAN single point with density of states, 2 runs (6 atoms, 18×18×18 k-mesh for the density of states, spin-polarised): 64 s (14×14×14 k-mesh) and 71 s (10×10×10 k-mesh) on 16 vCPUs (Intel Xeon)."]}}